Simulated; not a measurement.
{"formula": "HgMn(SeO4)2", "space_group": "C2/m", "property": "magnetic ordering temperature, exchange couplings and magnons", "method": {"name": "r²SCAN+U (U = 1.7 eV on Mn) fit to collinear orders' energies, with a classical Monte Carlo", "program": "The DFT code and UppASD 6.0.2", "known_error": "On oxides and fluorides with a U it was mostly too low, and came within a quarter of the measured ordering temperature for 7 of 9 in our first test but only 1 of 11 in a second, where it gave 0.1 to 2 times the measured one, and it was far too high for a ferromagnetic iodide."}, "notes": ["The couplings are from the energies of collinear orders, with the relaxed crystal held. 10 runs were made, in cells of up to 24 atoms. The k-meshes have 30 to 36 points.", "They are fitted to E = −Σ J e·e over pairs of unit vectors, so a positive J favours parallel spins. There are 5 couplings, out to 9.2 Å, which take in those of longer bonds. The fit has no separate term for 2 bonds within that reach, the shortest at 8.49 Å, so their couplings are either missing or taken in by others. They have as many terms as there are energies, so nothing tests the fit.", "The Curie–Weiss temperature is much rougher than an ordering temperature, and can have the wrong sign where couplings compete.", "A coupling's neighbours are the number of such pairs that an atom of its first site has, on average.", "With the same couplings, quantum spins S would have mean-field and Curie–Weiss temperatures (S + 1)/S times as large as these classical ones.", "With a U the couplings and magnons may still be too strong. Classical spins order too low, which can hide that in the temperature.", "The values leave out spin–orbit coupling.", "The remaining notes are on the crystal's structure and ground state.", "In our tests on oxides of divalent Mn or Ni, the gap in r²SCAN with a U was mostly too narrow, by up to 1.8 eV.", "r²SCAN+U can choose the wrong magnetic order, or give one to a crystal that really has none."], "caution": "Some of these results are doubtful; see the notes after them.", "values": {"neel_temperature_K": 3.1, "mean_field_temperature_K": 21, "curie_weiss_temperature_K": -21, "model_keeps_the_order": true, "magnon_bandwidth_meV": 2.3, "fastest_magnon_speed_km_per_s": 1.9, "mean_spins_with_what_they_induce_μB": {"Mn": 5.0}, "chief_couplings": [{"pair": "Mn–Mn", "distance_Å": 5.11, "neighbours": 4, "spins": "half opposed", "J_meV": 0.09}, {"pair": "Mn–Mn", "distance_Å": 5.68, "neighbours": 2, "spins": "opposed", "J_meV": -2.61}, {"pair": "Mn–Mn", "distance_Å": 7.25, "neighbours": 2, "spins": "parallel", "J_meV": -0.02}, {"pair": "Mn–Mn", "distance_Å": 8.63, "neighbours": 4, "spins": "half opposed", "J_meV": -0.08}, {"pair": "Mn–Mn", "distance_Å": 9.21, "neighbours": 4, "spins": "opposed", "J_meV": -0.04}]}, "structure": {"cell": {"a": 8.493, "b": 5.676, "c": 7.247, "beta": 93.86}, "sites": [["Hg", "2a", 0, 0, 0], ["Mn", "2c", 0, 0, 0.5], ["Se", "4i", 0.3494, 0, 0.2673], ["O", "4i", 0.2379, 0, 0.4408], ["O", "4i", 0.2533, 0, 0.0601], ["O", "8j", 0.0369, 0.2623, 0.7229]], "relaxed_in": "r²SCAN+U (U = 1.7 eV on Mn)", "starting_structure": "a calculated one from the Alexandria database"}, "ground_state": {"method": "r²SCAN+U", "program": "dft", "energy_above_hull_meV_per_atom": 28, "magnetic_order": "antiferromagnetic"}, "notes_on_the_results": {"notes": ["All of one atom's couplings add up to: Mn +5.35 meV. In such a sum each counts as positive where it favours this order. In the model, parallel spins lie 5.4 meV per spin above this order, with the structure held.", "In the model this order is stable against every small turn, so no spiral, canting or other order lies lower.", "In one direction its order has next to no stiffness, since its layers or chains are hardly coupled or since couplings cancel, and a lone layer or chain of such spins never quite orders. So the Monte Carlo's figure is only an estimate: the temperature at which the order spreads across the finite sample that was simulated, or across one of its layers. Whether and where the real crystal orders would depend on its anisotropy and on quantum fluctuations, which are left out.", "The magnons are from linear spin-wave theory without anisotropy. The long waves' speed in the slowest direction couldn't be settled."]}, "run_times": {"this_property": ["r²SCAN+U single point, 8 runs (24 atoms, spin-polarised): from 12 s to 24 s (both of those: 36 k-points) on 16 vCPUs (Intel Xeon), summing to 2.1 min.", "r²SCAN+U single point, 2 runs (24 atoms, 30 k-points, spin-polarised): 18 to 35 s each on 4 vCPUs (Intel Xeon).", "UppASD, classical Heisenberg Monte Carlo temperature scan with the model's ground state and spin waves (2 spins and 16 couplings per cell, supercells of some thousands of spins): 27 s on 16 vCPUs (Intel Xeon).", "Together these used 45 vCPU-minutes."]}}